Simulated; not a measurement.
{"formula": "MgIn3", "space_group": "Pm-3m", "property": "surface energy and work function", "of": {"face": "(1 1 1)", "termination": "MgIn3, with MgIn3 at 2.65 Å beneath it as cut"}, "method": {"name": "r²SCAN on a slab", "program": "dft", "known_error": "In our r²SCAN tests, work functions were 0.2 eV too low on average and up to 0.7 (37 faces of 16 crystals), and five elements' mean surface energies within 21% of measurement; compounds' are untested."}, "notes": ["The surface stress is rough: in our test on one face of a metal, it went from 0.8 to 1.9 N/m with the mesh and the thickness.", "The cut breaks 16.4 In–In (3.25 Å) and 16.4 Mg–In (3.25 Å) bonds per nm², for the two new faces together.", "The slab is bare and stoichiometric. A learned potential (PET-OMat) chose its cut and starting positions, from which r²SCAN relaxed it. A reconstruction may have been missed, and no other thickness was tried."], "values": {"surface_energy_J_per_m2": 0.41, "work_function_eV": 3.88, "tensile_surface_stress_averaged_over_directions_N_per_m": 0.9, "outer_atoms_move_out_from_slab_middle_A": {"Mg": -0.18, "In": 0.0}}, "structure": {"cell": {"a": 4.598}, "sites": [["Mg", "1a", 0, 0, 0], ["In", "3c", 0, 0.5, 0.5]], "relaxed_in": "r²SCAN", "starting_structure": "a calculated one from the Materials Project", "slab": {"atoms": 24, "thickness_A": 15.9, "surface_cell": {"a": 6.5, "b": 6.5, "gamma": 60.0}}}, "ground_state": {"method": "r²SCAN", "program": "dft", "energy_above_hull_meV_per_atom": 15, "magnetic_order": "none"}, "run_times": {"this_property": ["The learned potential PET-OMat, first guess at the structure, which DFT may not use (4 atoms): 7 s on 4 vCPUs (Intel Xeon).", "The learned potential PET-OMat, screening and relaxations of candidate slabs, 3 runs (at most 112 atoms): from 20 s (1 face) to 92 s (9 faces) on 16 vCPUs, summing to 2.4 min.", "r²SCAN relaxation in a fixed cell, 5 runs (cell with vacuum): from 15 s (12 atoms, 64 k-points, 4 steps) to 58 s (40 atoms, 24 k-points, 6 steps) on 16 vCPUs (AMD EPYC), summing to 3.0 min.", "r²SCAN single point, 4 runs (cell with vacuum): from 19 s (24 atoms, 81 k-points) to 87 s (40 atoms, 54 k-points) on 16 vCPUs (AMD EPYC), summing to 3.5 min.", "r²SCAN single point, 5 runs: from 11 s (4 atoms, 2,160 k-points) to 44 s (8 atoms, 1,080 k-points) on 4 vCPUs (AMD EPYC), summing to 2.0 min.", "Together these used 2.5 vCPU-hours.", "These runs were for 5 cuts of its faces together."]}}